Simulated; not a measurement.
{"formula": "Zr20Sn13", "space_group": "P2/m", "property": "electric field gradients and quadrupole couplings", "method": {"name": "r²SCAN", "program": "dft", "known_error": "In our tests on 74 crystals, 83 quadrupole couplings of various elements lay typically 10% from the measured ones, and within 25% four times in five, though small ones can be far off."}, "notes": ["The gradients are for atoms at rest. Vzz is the tensor's principal value of largest size. A coupling is the size of eQVzz/h, for the isotope's tabulated quadrupole moment Q (Stone, IAEA, INDC(NDS)-0833, 2021). A site's number counts its element's sites in the structure's order.", "Spin–orbit coupling is left out, which can move the gradients at and beside Sn. In our tests it moved some heavy elements' by next to nothing, and Bi's in Bi₂Se₃ by over half."], "caution": "Some of these results are doubtful; see the notes after them.", "structure": {"cell": {"a": 5.865, "b": 14.881, "c": 8.602, "beta": 89.92}, "sites": [["Zr", "2i", 0, 0.3344, 0], ["Zr", "2j", 0.5, 0.3344, 0], ["Zr", "2k", 0, 0.1676, 0.5], ["Zr", "2l", 0.5, 0.1669, 0.5], ["Zr", "2m", 0.2699, 0, 0.2677], ["Zr", "2n", 0.2506, 0.5, 0.7515], ["Zr", "4o", 0.2491, 0.3788, 0.3763], ["Zr", "4o", 0.2673, 0.1364, 0.8666], ["Sn", "1a", 0, 0, 0], ["Sn", "2m", 0.2406, 0, 0.6142], ["Sn", "2n", 0.2496, 0.5, 0.1092], ["Sn", "4o", 0.2423, 0.198, 0.1971], ["Sn", "4o", 0.2515, 0.3086, 0.6919]], "relaxed_in": "r²SCAN", "starting_structure": "a calculated one from the Materials Project"}, "values": {"sites": {"Zr1": {"Vzz_1e21_V_per_m2": 1.24, "asymmetry": 0.21, "Vzz_axis": "at 85° to its shortest bond (to Zr)", "isotope": "91Zr", "quadrupole_coupling_size_MHz": 5.28, "highest_NQR_line_MHz": 1.57}, "Zr2": {"Vzz_1e21_V_per_m2": 1.25, "asymmetry": 0.15, "Vzz_axis": "along c", "isotope": "91Zr", "quadrupole_coupling_size_MHz": 5.3, "highest_NQR_line_MHz": 1.58}, "Zr3": {"Vzz_1e21_V_per_m2": 1.07, "asymmetry": 0.59, "Vzz_axis": "along b", "isotope": "91Zr", "quadrupole_coupling_size_MHz": 4.53, "highest_NQR_line_MHz": 1.28}, "Zr4": {"Vzz_1e21_V_per_m2": 1.12, "asymmetry": 0.33, "Vzz_axis": "along b", "isotope": "91Zr", "quadrupole_coupling_size_MHz": 4.75, "highest_NQR_line_MHz": 1.4}, "Zr5": {"Vzz_1e21_V_per_m2": 2.61, "asymmetry": 0.28, "Vzz_axis": "at 86° to its shortest bond (to Sn)", "isotope": "91Zr", "quadrupole_coupling_size_MHz": 11.1, "highest_NQR_line_MHz": 3.28}, "Zr6": {"Vzz_1e21_V_per_m2": -6.53, "asymmetry": 0.24, "Vzz_axis": "along b (towards a neighbouring Sn)", "isotope": "91Zr", "quadrupole_coupling_size_MHz": 27.8, "highest_NQR_line_MHz": 8.25}, "Zr7": {"Vzz_1e21_V_per_m2": -5.76, "asymmetry": 0.24, "Vzz_axis": "towards a neighbouring Sn", "isotope": "91Zr", "quadrupole_coupling_size_MHz": 24.5, "highest_NQR_line_MHz": 7.27}, "Zr8": {"Vzz_1e21_V_per_m2": 3.15, "asymmetry": 0.26, "Vzz_axis": "at 82° to its shortest bond (to Sn)", "isotope": "91Zr", "quadrupole_coupling_size_MHz": 13.4, "highest_NQR_line_MHz": 3.97}, "Sn1": {"Vzz_1e21_V_per_m2": -4.12, "asymmetry": 0.29}, "Sn2": {"Vzz_1e21_V_per_m2": 8.13, "asymmetry": 0.85}, "Sn3": {"Vzz_1e21_V_per_m2": 11.0, "asymmetry": 0.7}, "Sn4": {"Vzz_1e21_V_per_m2": -9.82, "asymmetry": 0.7}, "Sn5": {"Vzz_1e21_V_per_m2": 12.3, "asymmetry": 0.19}}}, "ground_state": {"method": "r²SCAN", "program": "dft", "energy_above_hull_meV_per_atom": 3, "magnetic_order": "none"}, "notes_on_the_results": {"notes": ["At Zr1, a coarser mesh of k-points changes the gradient by 6%.", "At Zr3, a coarser mesh of k-points changes the gradient by 6%.", "At Sn1, Sn2, Sn3, Sn4 and Sn5, a coarser mesh of k-points may change the gradient by up to a quarter, or by 0.04 × 10²¹ V/m² where it is small.", "Where the asymmetry is near 1, Vzz's sign and axis say little."]}, "run_times": {"this_property": ["r²SCAN single point with electric field gradients, 2 runs (33 atoms): 31 s (80 k-points) and 72 s (144 k-points) on 16 vCPUs."]}}